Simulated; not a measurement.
{"formula": "RbLiTb2S4", "space_group": "Cmcm", "property": "orbital make-up of the electronic states", "method": {"name": "r²SCAN, with Löwdin's projections of the states", "program": "our DFT code", "known_error": "In our tests on 61 crystals, our DFT code and VASP agreed within 0.05 eV on a centre and 1 point on a share nine times in ten, but another choice of orbitals often changes a share by 10 to 60% of itself, and typically moves a centre by 0.1 eV, or by 0.3 for an early metal's d and 0.7 for a metal's p."}, "notes": ["Our DFT code projects the states on free atoms' orbitals, made orthogonal by Löwdin's method, and our own script averages over energy, so counts and shares are approximate.", "A shell's centre is the mean energy of the middle 80% of its filled states, over all its element's atoms, and its marks are the means around their 10% and 90% points. Its count includes its share of the bonds, so a formally empty shell has one too.", "Energies are from the valence-band top, and states are counted down to −17 eV. A shell may have gaps between its marks, so its centre is a mean and needn't be a level. Weight in a distant band can pull a mark far out, and the centre too.", "The shares of the highest filled and the lowest empty state are means over any states that are degenerate with them. Those within 0.3 eV can differ, since a flatter band nearby can outweigh that state.", "The rest of the states lies in shells that aren't named, such as most elements' outer s, or in no orbital, as between the atoms. Most metals' empty p shells aren't projected on, so their neighbours' counts and shares take in part of that weight.", "The d shell of Tb is wide enough to take in part of the neighbours' states, so its weight in the filled states can be too high.", "These states are calculated without spin–orbit coupling, which would split Rb 4p.", "The remaining notes are on the crystal's structure and ground state.", "Tb is calculated as trivalent, with its 4f electrons held in the core, so their moment and levels are left out. Its PAW file is pslibrary's, regenerated with an added f projector that was set by agreement with VASP.", "The gap in r²SCAN is usually too narrow, but the 4f levels that are left out, above all Pr's and Tb's, can really lie inside a wide gap, and make the real one narrower still."], "values": {"filled_shells": {"Rb 4p": {"electrons_per_atom": 6.0, "centre_eV": -9.56, "lower_mark_eV": -9.8, "upper_mark_eV": -9.5}, "Tb 5d": {"electrons_per_atom": 1.8, "centre_eV": null, "lower_mark_eV": null, "upper_mark_eV": -0.9}, "S 3p": {"electrons_per_atom": 4.9, "centre_eV": -1.48, "lower_mark_eV": -2.7, "upper_mark_eV": -0.4}}, "shares_within_0.3_eV_of_the_valence_band_top_percent": {"S 3p": 95, "Tb 5d": 3, "the rest": 2}, "shares_within_0.3_eV_of_the_conduction_band_bottom_percent": {"Tb 5d": 78, "S 3p": 10, "the rest": 12}, "shares_of_the_highest_filled_state_percent": {"S 3p": 97, "Tb 5d": 1, "the rest": 2}, "shares_of_the_lowest_empty_state_percent": {"Tb 5d": 79, "S 3p": 7, "the rest": 14}}, "structure": {"cell": {"a": 4.052, "b": 13.608, "c": 14.01}, "sites": [["Rb", "4c", 0, 0.1065, 0.25], ["Li", "4c", 0, 0.8295, 0.25], ["Tb", "8f", 0, 0.3659, 0.0606], ["S", "4a", 0, 0, 0], ["S", "4c", 0, 0.4185, 0.25], ["S", "8f", 0, 0.2604, 0.6059]], "relaxed_in": "r²SCAN", "starting_structure": "a calculated one from the Alexandria database"}, "ground_state": {"method": "r²SCAN", "program": "our DFT code", "energy_above_hull_meV_per_atom": 2, "magnetic_order_without_4f_moments": "none"}, "notes_on_the_results": {"notes": ["Part of Tb 5d lies far down, among the s bands, which pull its lower mark down to −11.2 eV, and can pull its centre too, which comes out at −2.89 eV, so neither is given as a value.", "The highest energy at which Rb 4p holds most of the states is −9.40 eV, and the next band begins 6.00 eV above that."]}, "run_times": {"this_property": ["Our DFT code, r²SCAN single point with density of states (16 atoms, 147 k-points, 784-point k-mesh for the density of states): 48 s on 16 vCPUs (Intel Xeon)."]}}